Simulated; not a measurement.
{"formula": "K2Na4Be2O5", "space_group": "P4_2/mnm", "property": "point defect", "of": {"defect": "O vacancy", "site": ["O", "2a", 0, 0, 0]}, "method": {"name": "HSE06 supercell at one k-point, with the atoms held where r²SCAN left them after a search in PBEsol, and corrected for its size", "program": "VASP 6.6.1, with our DFT code for the band gap and the permittivities, and pydefect 0.10.1 for the correction", "known_error": "Seven anion vacancies' levels were 0.5 eV from measured ones on average."}, "notes": ["The remaining notes are on the crystal's structure and ground state.", "The gap in r²SCAN is typically 20 to 30% too narrow, by our tests."], "caution": "Some of these results are doubtful; see the notes after them.", "structure": {"cell": {"a": 5.923, "c": 9.948}, "sites": [["K", "4f", 0.32, 0.32, 0], ["Na", "4d", 0, 0.5, 0.25], ["Na", "4e", 0, 0, 0.2256], ["Be", "4g", 0.1873, 0.8127, 0], ["O", "2a", 0, 0, 0], ["O", "8j", 0.2257, 0.2257, 0.3619]], "relaxed_in": "r²SCAN", "starting_structure": "a calculated one from the Materials Project"}, "values": {"host_band_gap_eV": 4.14, "stable_charges": [2, 1, 0], "further_charges_may_be_stable": true, "transition_levels": [{"charges": "+2/+1", "above_valence_band_eV": 2.07, "below_conduction_band_eV": 2.07}, {"charges": "+1/0", "above_valence_band_eV": 3.05, "below_conduction_band_eV": 1.09}]}, "ground_state": {"method": "r²SCAN", "program": "our DFT code", "energy_above_hull_meV_per_atom": 0, "magnetic_order": "none"}, "notes_on_the_results": {"notes": ["Charges from +2 to 0 were calculated, in a supercell of 104 atoms whose images lie 11.8 Å apart. There, at one mean-value k-point, away from Γ, VASP relaxed eight defect structures with PBEsol, and then, with r²SCAN, the best at each charge that the defect held. A relaxation stops, often at its first step in the second functional, once it is predicted to gain under 4 meV more in the first or 8 meV in the second, and that gain is counted. One that runs out of steps may have up to 50 meV left. The size correction (after Kumagai and Oba) uses a static permittivity of 6.4 to 7.3 by axis. Of two sites it is on the one that is lowest at a charge of +2, by 0.04 eV in PBEsol. Its other charges were started only there, and on another site its levels may differ.", "VASP then ran HSE06 on three of the defect's structures and on the perfect cell, with the atoms held. Those are the states that were stable in r²SCAN or might become so, and the hybrid hasn't tested any other charge. The valence-band top is the perfect cell's highest level, moved by r²SCAN's step from its k-point to the true top, and the gap of 4.1 eV is HSE06's by our DFT code.", "As the Fermi level rises through the gap, the defect's charge goes from +2 to +1, then 0. (+2/+1) lies 2.07 eV above the valence-band top and 2.07 eV below the conduction-band bottom. (+1/0) lies 3.05 eV above the valence-band top and 1.09 eV below the conduction-band bottom. No negative state was found to be stable in the gap.", "Counting from the valence-band top, the study from r²SCAN's energies, in the same gap, has (+2/+1) at 2.07 eV; (+1/0) at 3.14 eV.", "At a charge of +2, its 2 nearest Be (at first 1.57 Å away) move about 0.4 Å outwards. At a charge of +1, with one unpaired electron and 86% of the atoms' spin on two K, two Be and four O, its 2 nearest Be (at first 1.57 Å away) move about 0.2 Å outwards. At a charge of 0, its 2 nearest Be (at first 1.57 Å away) move about 0.1 Å outwards.", "No run was made at a negative charge, since the search stops where PBEsol shows no level of the defect's own for more electrons, so such a state isn't ruled out.", "HSE06 often makes so wide a gap too narrow, by a few tenths of an eV or, in the widest, by over 2 eV, so levels may lie further from one edge or both than is given, and one just inside the true gap may be missed."]}, "run_times": {"this_property": ["Our DFT code, r²SCAN single point (26 atoms, 36 k-points): 16 s on 4 vCPUs (Intel Xeon).", "Our DFT code, HSE06 single point with band energies (26 atoms, 18 k-points, bands at 1 k-point): 33 s on 16 vCPUs (AMD EPYC).", "Our DFT code, r²SCAN single point with band energies (26 atoms, 75 k-points, bands at 4 k-points): 12 s on 4 vCPUs (Intel Xeon).", "Our DFT code, r²SCAN DFPT Γ-point phonons, permittivity and Born charges with their ground state (26 atoms, 36 k-points, further k-points of its own for the field's response): 37 s on 16 vCPUs (AMD EPYC).", "pydefect, finite-size charge corrections, 9 runs: 2 to 3 s each on 4 vCPUs, summing to 20 s.", "Its runs, timed or not, include those on the perfect crystal, and the semilocal search for the defect's structures."]}}